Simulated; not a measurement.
{"formula": "TiZn", "space_group": "Pmma", "property": "Bader charges", "method": {"name": "r²SCAN, with Bader's analysis of the density", "program": "our DFT code", "known_error": "In our tests on over 100 crystals, our DFT code's and VASP's mean charges of an element differed by 0.01 e in the median, and by about 0.3 e at most, in perchlorates, where our DFT code's match a calculation with all the electrons."}, "notes": ["A Bader charge is not an oxidation state: in a salt it's usually smaller, and in an alloy it also counts how the atoms share the space.", "Our own script averages the atoms' charges, and gives any maximum of the density on a bond between two like atoms of a non-metal or metalloid to those atoms.", "Electrons between the atoms, as in an electride, count as an atom's unless the density has a maximum there.", "The remaining notes are on the crystal's structure and ground state.", "r²SCAN can give a metal moments that are too large, or that the real one lacks, and can choose the wrong order."], "values": {"mean_charges_e": {"Ti": 0.98, "Zn": -0.98}, "mean_basin_volumes_Å3": {"Ti": 12.5, "Zn": 18.5}}, "structure": {"cell": {"a": 4.458, "b": 2.929, "c": 4.742}, "sites": [["Ti", "2e", 0.25, 0, 0.1786], ["Zn", "2f", 0.25, 0.5, 0.6717]], "relaxed_in": "r²SCAN", "starting_structure": "a calculated one from the Open Quantum Materials Database"}, "ground_state": {"method": "r²SCAN", "program": "our DFT code", "energy_above_hull_meV_per_atom": 25, "magnetic_order": "antiferromagnetic"}, "notes_on_the_results": {"notes": ["The remaining notes are on the crystal's structure and ground state.", "The crystal lies 25 meV per atom above another structure of this formula, one built by analogy with a form of TiHg, in space group P4/mmm."]}, "run_times": {"this_property": ["Our DFT code, r²SCAN single point with Bader charges (8 atoms, 1,700 k-points, spin-polarised): 42 s on 16 vCPUs (Intel Xeon)."]}}